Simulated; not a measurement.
{"formula": "Nb3Ir", "space_group": "Pm-3n", "property": "surface energy and work function", "of": {"face": "(1 0 0)", "terminations": ["Nb, with Nb2Ir at 1.29 Å beneath it as cut", "Nb2Ir, with Nb at 1.29 Å beneath it as cut"]}, "method": {"name": "r²SCAN on a slab", "program": "dft", "known_error": "In our r²SCAN tests, work functions were 0.2 eV too low on average and up to 0.7 (37 faces of 16 crystals), and five elements' mean surface energies within 21% of measurement; compounds' are untested."}, "notes": ["The surface stress is rough: in our test on one face of a metal, it went from 0.8 to 1.9 N/m with the mesh and the thickness.", "The cut breaks 33.9 Nb–Nb (2.57 to 3.15 Å) and 22.6 Nb–Ir (2.88 Å) bonds per nm², for the two new faces together.", "The slab's two sides differ, so its energy and stress are their means, and any pair of numbers is in the order of the terminations.", "The slab is bare and stoichiometric. A learned potential (PET-OMat) chose its cut and starting positions, from which r²SCAN relaxed it, with its middle held. A reconstruction may have been missed, and no other thickness was tried.", "The values leave out spin–orbit coupling."], "structure": {"cell": {"a": 5.149}, "sites": [["Nb", "6c", 0.25, 0, 0.5], ["Ir", "2a", 0, 0, 0]], "relaxed_in": "r²SCAN", "starting_structure": "a measured one from the Crystallography Open Database", "slab": {"atoms": 24, "thickness_A": 15.4, "surface_cell": {"a": 5.15, "b": 5.15, "gamma": 90.0}}}, "values": {"mean_surface_energy_J_per_m2": 2.76, "work_function_eV": [3.82, 4.38], "mean_tensile_surface_stress_averaged_over_directions_N_per_m": 3.4, "outer_atoms_move_out_from_slab_middle_A": [{"Nb": -0.13}, {"Nb": -0.12, "Ir": -0.26}]}, "ground_state": {"method": "r²SCAN", "program": "dft", "energy_above_hull_meV_per_atom": 0, "magnetic_order": "none"}, "notes_on_the_results": {"notes": ["Another cut of this face gives 2.79 J/m², as the mean of its two sides.", "Another cut of this face gives 2.8 J/m²."]}, "run_times": {"this_property": ["The learned potential PET-OMat, first guess at the structure, which DFT may not use (8 atoms): 9 s on 4 vCPUs (AMD EPYC).", "The learned potential PET-OMat, screening and relaxations of candidate slabs, 3 runs (at most 112 atoms): from 30 s (1 face) to 84 s (8 faces) on 16 vCPUs (Intel Xeon), summing to 2.4 min.", "r²SCAN relaxation in a fixed cell, 7 runs (cell with vacuum): from 2.3 min (32 atoms, 25 k-points, 6 steps) to 16 min (64 atoms, 15 k-points, 7 steps) on 16 vCPUs, summing to 52 min.", "r²SCAN single point, 11 runs: from 18 s (16 atoms, 832 k-points) to 6.1 min (64 atoms, 40 k-points, cell with vacuum) on 16 vCPUs, summing to 20 min.", "r²SCAN single point, 3 runs (8 atoms): from 21 s (1,573 k-points) to 60 s (1,408 k-points) on 4 vCPUs (AMD EPYC), summing to 2.1 min.", "Together these used 20 vCPU-hours.", "These runs were for 7 cuts of its faces together."]}}